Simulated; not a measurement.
{"formula": "Zn2GeSiN4", "space_group": "I-4", "property": "point defect", "of": {"defect": "Al on Zn's site", "site": ["Zn", "2a", 0, 0, 0]}, "method": {"name": "r²SCAN supercell at one k-point, searched from several starting structures in PBEsol, corrected for its size, and set against HSE06's band edges", "program": "VASP 6.6.1, with our DFT code for the band edges and the permittivity, and pydefect 0.10.1 for the correction", "known_error": "Twenty donors' levels were 0.15 eV from measured ones on average, but the seven deeper than 0.1 eV were 0.4 off and the worst 1.4; formation energies were 0.5 eV off for Schottky and Frenkel pairs, nearly all in halides, and a like calculation of neutral oxygen vacancies was 0.8 eV off."}, "notes": ["Charges from +1 to −1 were calculated, in a supercell of 80 atoms whose images lie 9.6 Å apart. There, at one mean-value k-point, away from Γ, VASP relaxed eleven defect structures with PBEsol, and then, with r²SCAN, the best at each charge that the defect held. A relaxation stops, often at its first step in the second functional, once it is predicted to gain under 4 meV more in the first or 8 meV in the second, and that gain is counted. One that runs out of steps may have up to 50 meV left. The size correction (after Kumagai and Oba) uses a static permittivity of 9.5 to 9.8 by axis. Of two sites it is on the one that is lowest at a charge of +1, by 0.13 eV in PBEsol. Its other charges were started only there, and on another site its levels may differ.", "The remaining notes are on the crystal's structure and ground state.", "The gap in r²SCAN is typically 20 to 30% too narrow, by our tests."], "caution": "Some of these results are doubtful; see the notes after them.", "values": {"host_band_gap_eV": 4.0, "stable_charges": [1, 0], "transition_levels": [{"charges": "+1/0", "above_valence_band_eV": 3.96, "below_conduction_band_eV": 0.04, "kind": "shallow donor"}], "formation_energy_with_fermi_level_at_valence_band_top_eV": {"+1": -1.95, "0": 2.01}, "formation_energy_with_fermi_level_in_mid_gap_eV": 0.05, "growth_for_these_energies": {"chemical_potentials_from_elements_at_0_K_eV": {"Al": -2.59, "Zn": 0.0}, "in_equilibrium_with": ["the phases into which the crystal would decompose, in its place", "elemental Ge", "elemental Zn", "solid ZnGeN₂ from the Materials Project", "solid AlN from the Materials Project"]}}, "structure": {"cell": {"a": 4.496, "c": 8.515}, "sites": [["Zn", "2a", 0, 0, 0], ["Zn", "2c", 0, 0.5, 0.25], ["Ge", "2b", 0, 0, 0.5], ["Si", "2d", 0, 0.5, 0.75], ["N", "8g", 0.2059, 0.2607, 0.6299]], "relaxed_in": "r²SCAN", "starting_structure": "a calculated one from the Open Quantum Materials Database"}, "ground_state": {"method": "r²SCAN", "program": "our DFT code", "energy_above_hull_meV_per_atom": 9, "magnetic_order": "none"}, "notes_on_the_results": {"notes": ["Aligned by the mean electrostatic potential, HSE06's valence-band top lies 0.70 eV below r²SCAN's, and its conduction-band bottom 0.25 eV above r²SCAN's, whose gap is 3.05 eV with the supercell's settings. Unless it is said below, a deep level stays put while those edges move, so its depth changes by that edge's shift.", "The level (+1/0) is shallow: no deeper state of its electron was found by a search that began in PBEsol, and a hydrogen-like model with a calculated band mass of 0.27 free-electron masses binds it by roughly 0.04 eV.", "At a charge of +1, it has 4 N at 1.91 Å, where Zn had 4 N at 2.03 Å.", "By these energies the crystal can't form from N₂ at 1000 K and 1 bar (−1.03 eV for N), so, of the growths that its competing phases allow, the one that needs the least of that gas is taken, whether or not it is the best. These energies put the crystal 9 meV per atom above its competing phases of other formulas, which is within the functional's error, so it is taken as level with them, which narrows the chemical potentials' range or fixes them.", "At a charge of −1 the extra electrons spread widely from each of the search's usual starting structures that settled in PBEsol, whose conduction band lies too low. So three distorted starting structures were relaxed again at a k-point where that band lies 0.95 eV higher. The lowest structure that kept those electrons localised was relaxed in r²SCAN at the usual k-point, and kept them there too.", "With the Fermi level at the valence-band top, the formation energy is 7.36 eV at a charge of −1. By these runs that charge is never stable, and in a larger cell the defect may not keep it.", "With the Fermi level less than 1.95 eV above the valence-band top its energy is below zero, so it would form until it had pushed the Fermi level back.", "Only the nearest neighbours are listed, so longer bonds may be left out. HSE06 often makes so wide a gap too narrow, by a few tenths of an eV or, in the widest, by over 2 eV, so levels may lie further from one edge or both than is given, and one just inside the true gap may be missed. The edges' error also passes into the formation energies of charged states, and of those with a shallow or localised carrier.", "Another form of this crystal is 4 meV per atom lower, so this one may be unstable to a distortion that this supercell can't hold."]}, "run_times": {"this_property": ["Our DFT code, r²SCAN single point (8 atoms, 5×5×5 k-mesh): 5 s on 4 vCPUs (AMD EPYC).", "Our DFT code, HSE06 single point with band energies (8 atoms, 75 k-points, bands at 3 k-points): 25 s on 16 vCPUs (AMD EPYC).", "Our DFT code, r²SCAN single point with band energies (8 atoms, 245 k-points, bands at 4 k-points): 7 s on 4 vCPUs (AMD EPYC).", "Our DFT code, r²SCAN DFPT Γ-point phonons, permittivity and Born charges with their ground state (8 atoms, 5×5×5 k-mesh, further k-points of its own for the field's response): 21 s on 16 vCPUs (Intel Xeon).", "pydefect, finite-size charge corrections, 11 runs: 2 to 3 s each on 4 vCPUs (AMD EPYC), summing to 31 s.", "Its runs, timed or not, include those on the perfect crystal, and any on an element, but not those behind its hull of competing phases."]}}